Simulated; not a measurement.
{"formula": "ScCo3P2", "space_group": "C2/m", "property": "Bader charges", "method": {"name": "r²SCAN, with Bader's analysis of the density", "program": "our DFT code", "known_error": "In our tests on over 100 crystals, our DFT code's and VASP's mean charges of an element differed by 0.01 e in the median, and by about 0.3 e at most, in perchlorates, where our DFT code's match a calculation with all the electrons."}, "notes": ["Sites are numbered by element in the order of the structure's list, and are given only where an element's atoms differ by 0.05 e or more.", "A Bader charge is not an oxidation state: in a salt it's usually smaller, and in an alloy it also counts how the atoms share the space.", "Our own script averages the atoms' charges, and gives any maximum of the density on a bond between two like atoms of a non-metal or metalloid to those atoms.", "Electrons between the atoms, as in an electride, count as an atom's unless the density has a maximum there.", "The remaining notes are on the crystal's structure and ground state.", "r²SCAN puts the magnetic metals Cr, Fe and Co too low in energy beside many of their compounds, so one that has been made can seem unstable, most of all where that element is among its competing phases."], "caution": "The crystal's structure or ground state is in some doubt; see the notes after the results.", "values": {"mean_charges_e": {"Sc": 1.64, "Co": -0.04, "P": -0.76}, "charges_of_unlike_sites_e": {"Co1": -0.04, "Co2": -0.02, "Co3": -0.03, "Co4": -0.03, "Co5": -0.08, "P1": -0.79, "P2": -0.64, "P3": -0.85}, "mean_basin_volumes_Å3": {"Sc": 10.0, "Co": 10.9, "P": 14.7}}, "structure": {"cell": {"a": 14.491, "b": 3.542, "c": 8.845, "beta": 107.35}, "sites": [["Sc", "2a", 0, 0, 0], ["Sc", "4i", 0.1552, 0, 0.6948], ["Co", "2d", 0, 0.5, 0.5], ["Co", "4i", 0.0428, 0, 0.3311], ["Co", "4i", 0.2175, 0, 0.3928], ["Co", "4i", 0.3216, 0, 0.0362], ["Co", "4i", 0.3776, 0, 0.7934], ["P", "4i", 0.1979, 0, 0.1325], ["P", "4i", 0.3608, 0, 0.5437], ["P", "4i", 0.4616, 0, 0.2185]], "relaxed_in": "r²SCAN", "starting_structure": "a calculated one from the Alexandria database"}, "ground_state": {"method": "r²SCAN", "program": "our DFT code", "energy_above_hull_meV_per_atom": 22, "magnetic_order": "ferrimagnetic", "kind_of_order_is_decided_in_this_method": false}, "notes_on_the_results": {"notes": ["The remaining notes are on the crystal's structure and ground state.", "The magnetic order is undecided, since the lowest states are too close to rank with confidence. DFT often gives a metal weak moments that the real one lacks, so this one's may not be real."]}, "run_times": {"this_property": ["Our DFT code, r²SCAN single point with Bader charges (18 atoms, 648 k-points, spin-polarised): 4.7 min on 16 vCPUs (AMD EPYC)."]}}